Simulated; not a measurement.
{"property": "formation energy and charge levels of a defect in a 2D semiconductor or insulator", "host": "monolayer PtSe₂ (1T)", "formula": "PtSe2", "defect": "Ag on a site of Se", "symbol": "Ag_Se", "series": ["Atoms on a site of Se, in monolayer PtSe₂, with what is put in changing", "Monolayers with Ag on the site of an anion, with the host changing"], "method": "Plane-wave PAW DFT in our DFT code, on a free-standing monolayer that repeats only in its plane, with no symmetry and no vibrations. r²SCAN+rVV10 made 60 rough relaxations in a cell of 36 sites at one k-point, from different sites, remade bonds, random moves and net spins, and from the lowest neutral shapes among 120 relaxations in a learned potential. The search had no starts from the learned potential PET-MAD. In 3,051 other cases its starts gave a neutral form over 0.1 eV (4% of a typical gap) below the other first starts' in 1.0%, and such a form of another defect in 2.4%. That test covered only neutral states. r²SCAN+rVV10 relaxed the lowest few at each charge in the main cell of 75 sites at Γ, and HSE06, which has no dispersion here, relaxed the lowest few of those, and each charge's shape at the next. r²SCAN+rVV10 also tried HSE06's lowest. rev-vdW-DF2 relaxed only r²SCAN+rVV10's lowest, or failing that HSE06's. Each of these three functionals has its own lattice, which is held. Forces were brought under 0.025 eV/Å. The charges from −2 to +2 were tried. The screened hybrid is a single point on HSE06's structure. It is r²SCAN with a share of exact exchange that follows the sheet's calculated screening, from 6% at short range to 100% at long range. Spin–orbit coupling is only in the values that name it, which are single points with any moment along the normal. Each listed charge's lowest state in the main cell was tested by our DFT code's search for lower electronic states. A charged cell is corrected to a lone defect by our own form of the dielectric-slab correction (after Komsa and others, Phys. Rev. X 4, 031044), with r²SCAN+rVV10's static polarisabilities and the far atoms' potentials.", "lab_check_and_known_error": "This kind missed its lab check for levels, sites and ionisation energies, and passed it for the type of doping. The levels were measured by tunnelling in Mo and W dichalcogenides on substrates, while these sheets are free, and are themselves uncertain by 0.1 to 0.35 eV. With spin–orbit shifts added, HSE06's one-electron levels missed 21 measured depths by 0.30 eV on average (14% of the gap, against a mark of 10%), mostly by being shallower, and ordered 87% of clearly different pairs rightly. Its charge transition levels missed 12 by 0.29 eV (15%), the screened hybrid's by 0.27 (14%), and both ordered only 55% rightly. HSE06 had the measured type of doping in 24 of 26 cases, and the site, shape or spin in 10 of 14, some of them measured on thicker crystals, and two hosts' ionisation energies missed by 3% on average. Before doubtful measurements were set aside those were 25 of 29, 10 of 15 and, for three hosts, 6%. No formation energy was checked against a measurement. In r²SCAN+rVV10, and mostly in Mo and W dichalcogenides, a cell about twice as large moved formation energies and levels by 0.02 eV on average (under 1% of the mean energy or gap), though a shallow carrier's can move by 0.2. In that functional VASP repeated 49 formation energies to 0.02 eV on average (0.7% of their mean size), and 99 levels to under 0.01 eV (0.3% of the gap). In 59 cases from across this kind, a search with three times the starts found an HSE06 state that was over 0.1 eV lower (4% of a typical gap) at 10 of 195 charges, by up to 0.85 eV, though at none in a Mo or W dichalcogenide.", "definitions": "A defect counts as named while its guests stay near their sites and no other atom leaves its own by most of a bond. Other defects of the same atoms, such as swaps, weren't searched in full. Charge transition levels are thermodynamic, between the lowest shapes and spins found at each charge, and include the weakly screened energy of charging a sheet in vacuum. Of the band gaps, only the screened hybrid's and G₀W₀'s have that energy too, so a level just beyond another method's edge (a negative depth) can be inside a free sheet's gap. The screened hybrid's depths can be a few tenths of an eV too large, as its gap is mostly wider than G₀W₀'s and lacks spin–orbit coupling. A substrate or a dielectric would narrow the gap, and make donors and acceptors shallower. A carrier spreads over the cell if its mean weight on the outer half of the atoms is over 60% of that on all. A charge that is only such a carrier isn't counted, and a method that doesn't hold a charge has no value for its levels. A defect that is positive at mid-gap acts as a donor, and one that is negative as an acceptor, while a neutral one may still be a deep trap. There two charges are given where a level lies within 0.1 eV, and a neutral defect's spread carrier counts as given up. The screening length is 2π times the in-plane polarisability. One-electron levels are Kohn–Sham eigenvalues above that method's valence band, aligned by the far atoms with no charge correction. They're among the ten bands on either side of the last filled one, less those that spread over the cell. Without spin or spin–orbit coupling each holds two electrons. HSE06's solid reservoirs have r²SCAN+rVV10's cells, which are scaled to its own minimum unless they hold layers, chains or molecules. In a limit that is rich in one of the host's elements, the monolayer sets the other's, and no further compound is considered. A method in which the monolayer is unstable against its elements has no such limits. Heights count from the bent sheet, and nearest atoms are in Å from the defect's middle, with z along the normal. Moments are Hirshfeld's. A small v is a vacancy.", "notes": ["HSE06 suits metals poorly, so its formation energies that rest on metallic Pt are less sure, though the levels don't rest on that. In HSE06, r²SCAN+rVV10 and rev-vdW-DF2 that metal has a cohesion of about 4.9, 6.1 and 5.9 eV an atom.", "At the charge +2, r²SCAN+rVV10 didn't hold a further hole at the defect.", "In HSE06 the level to the charge -2 lies well inside the conduction band, and isn't listed."], "host_values": {"lattice_constants_Å": {"HSE06": [3.692], "r²SCAN+rVV10": [3.684], "rev-vdW-DF2": [3.719]}, "bonds_in_HSE06_Å": {"Pt–Se": [2.5]}, "band_gap_eV": {"HSE06": 1.98, "screened hybrid": 2.47, "r²SCAN+rVV10": 1.57, "rev-vdW-DF2": 1.3, "r²SCAN+rVV10 with spin–orbit coupling": 1.4, "G₀W₀ from r²SCAN, on HSE06's structure": 2.35}, "valence_band_from_the_vacuum_eV": {"HSE06": -6.13, "screened hybrid": -6.44, "r²SCAN+rVV10": -5.95, "rev-vdW-DF2": -5.86, "r²SCAN+rVV10 with spin–orbit coupling": -5.75}, "static_screening_length_in_r²SCAN+rVV10_Å": 45.9, "formation_energy_eV_per_formula_unit": {"HSE06": -1.55, "r²SCAN+rVV10": -1.06, "rev-vdW-DF2": -0.88}}, "formation_energy_when_neutral_eV": {"caution": "Some of these results are doubtful; see the notes after them.", "from fcc Ag and solid Se (P3_121)": {"HSE06": 2.1, "r²SCAN+rVV10": 2.2, "rev-vdW-DF2": 1.97}, "on the two limits": "They are lower bounds, since a guest's own compounds with the host's elements may form first, which can raise them by several eV.", "Pt-rich, with Ag from fcc Ag": {"HSE06": 1.32, "r²SCAN+rVV10": 1.67, "rev-vdW-DF2": 1.53}, "Se-rich, with Ag from fcc Ag": {"HSE06": 2.1, "r²SCAN+rVV10": 2.2, "rev-vdW-DF2": 1.97}, "notes_on_the_results": {"caution": ["The defect overlaps its images, so this value depends on the cell's size. In r²SCAN+rVV10 it moves by +0.19 eV from Γ to the zone's boundary."]}}, "charge_with_the_Fermi_level_at_mid_gap": {"HSE06": "0", "screened hybrid": "+1 or 0", "r²SCAN+rVV10": "+1 or 0", "rev-vdW-DF2": "+1 or 0"}, "charges_stable_within_the_gap": {"HSE06": [1, 0, -1], "screened hybrid": [1, 0, -1]}, "charge_transition_levels": [{"transition": "(+1/0)", "from_the_vacuum_eV": {"HSE06": -5.26, "screened hybrid": -5.29, "r²SCAN+rVV10": -5.24, "rev-vdW-DF2": -5.25, "r²SCAN+rVV10 with spin–orbit coupling": -5.26}, "above_the_valence_band_eV": {"HSE06": 0.87, "screened hybrid": 1.16, "r²SCAN+rVV10": 0.71, "rev-vdW-DF2": 0.61, "r²SCAN+rVV10 with spin–orbit coupling": 0.49}, "below_the_conduction_band_eV": {"HSE06": 1.11, "screened hybrid": 1.32, "r²SCAN+rVV10": 0.86, "rev-vdW-DF2": 0.69, "r²SCAN+rVV10 with spin–orbit coupling": 0.9}}, {"transition": "(0/-1)", "from_the_vacuum_eV": {"HSE06": -4.6, "screened hybrid": -4.59, "r²SCAN+rVV10": -4.52, "rev-vdW-DF2": -4.52, "r²SCAN+rVV10 with spin–orbit coupling": -4.47}, "above_the_valence_band_eV": {"HSE06": 1.53, "screened hybrid": 1.85, "r²SCAN+rVV10": 1.43, "rev-vdW-DF2": 1.34, "r²SCAN+rVV10 with spin–orbit coupling": 1.28}, "below_the_conduction_band_eV": {"HSE06": 0.45, "screened hybrid": 0.62, "r²SCAN+rVV10": 0.14, "rev-vdW-DF2": -0.04, "r²SCAN+rVV10 with spin–orbit coupling": 0.12}}], "agreement_of_the_methods": "HSE06, r²SCAN+rVV10 and rev-vdW-DF2 agree on the sign of the formation energy from the elements, and span 0.23 eV, or 10% of the largest. HSE06, screened hybrid, r²SCAN+rVV10 and rev-vdW-DF2 agree on its charge at mid-gap, though a level lies close to there. From the vacuum, the 4 functionals' (+1/0) levels span 0.05 eV, or 3% of HSE06's gap. From the vacuum, the 4 functionals' (0/-1) levels span 0.08 eV, or 4% of HSE06's gap.", "states": [{"charge": 1, "method": "HSE06", "net_spin_μB": 0, "structure": "One Ag lies 0.38 Å outwards from a site of Se, with 3 Pt at 2.70 Å.", "Bader_charges_e": ["Ag +0.28"], "one_electron_levels_in_the_gap_eV": {"HSE06": ["1.49 (×2): empty, 55% on Se, 38% on Pt, 7% on Ag"], "r²SCAN+rVV10 with spin–orbit coupling": ["0.83 (×2): empty", "1.01 (×2): empty"]}, "charge_correction_eV": 0.77, "nearest_atoms": ["Ag 0.00 0.00 1.64", "Pt 0.00 -2.10 -0.06", "Pt -1.82 1.05 -0.06", "Pt 1.82 1.05 -0.06", "Se 1.84 -1.06 -1.36", "Se 0.00 2.13 -1.36", "Se -1.84 -1.06 -1.36", "Se 1.83 -3.15 1.29", "Se 3.64 -0.01 1.29", "Se -3.64 -0.01 1.29", "Se -1.81 3.15 1.29", "Se 1.81 3.15 1.29", "Se -1.82 -3.15 1.29"]}, {"charge": 0, "method": "HSE06", "net_spin_μB": 1, "structure": "One Ag lies 0.35 Å outwards from a site of Se, with 3 Pt at 2.69 (×2) and 2.72 Å.", "largest_moments_μB": ["Se 0.33", "Pt 0.26", "Pt 0.06", "Se 0.06"], "Bader_charges_e": ["Ag +0.29"], "one_electron_levels_in_the_gap_eV": {"HSE06": ["0.90: up, filled, 58% on Se, 35% on Pt, 7% on Ag", "1.48: up, empty, 55% on Se, 38% on Pt, 7% on Ag", "0.08: down, filled, 74% on Se, 17% on Pt, 9% on Ag", "1.62: down, empty, 54% on Se, 39% on Pt, 7% on Ag", "1.77: down, empty, 55% on Se, 38% on Pt, 7% on Ag"], "r²SCAN+rVV10 with spin–orbit coupling": ["0.74: filled", "1.00: empty", "1.04: empty", "1.21: empty"]}, "nearest_atoms": ["Ag 0.00 0.00 1.62", "Pt -1.82 1.08 -0.04", "Pt 1.82 1.09 -0.04", "Pt -0.01 -2.14 -0.07", "Se 1.82 -1.04 -1.33", "Se -1.83 -1.05 -1.33", "Se 0.00 2.14 -1.33", "Se 3.63 -0.01 1.29", "Se -3.63 -0.01 1.29", "Se 1.81 -3.19 1.25", "Se -1.82 -3.20 1.25", "Se -1.82 3.18 1.30", "Se 1.82 3.19 1.29"]}, {"charge": -1, "method": "HSE06", "net_spin_μB": 2, "structure": "One Ag lies 0.35 Å outwards from a site of Se, with 3 Pt at 2.71 Å.", "largest_moments_μB": ["Se 0.27", "Se 0.27", "Se 0.27", "Pt 0.25", "Pt 0.25", "Pt 0.25", "Ag 0.08"], "Bader_charges_e": ["Ag +0.29"], "one_electron_levels_in_the_gap_eV": {"HSE06": ["0.88 (×2): up, filled, 59% on Se, 35% on Pt, 6% on Ag", "0.31: down, filled, 70% on Se, 19% on Pt, 11% on Ag", "1.87 (×2): down, empty, 55% on Se, 40% on Pt, 6% on Ag"], "r²SCAN+rVV10 with spin–orbit coupling": ["0.05: filled", "0.75: filled", "0.90: filled", "1.23: empty"]}, "charge_correction_eV": 0.7, "nearest_atoms": ["Ag 0.00 0.00 1.63", "Pt 1.85 1.07 -0.04", "Pt 0.00 -2.14 -0.04", "Pt -1.85 1.07 -0.04", "Se 1.82 -1.05 -1.30", "Se 0.00 2.11 -1.30", "Se -1.82 -1.05 -1.30", "Se -1.84 3.18 1.27", "Se 1.83 -3.18 1.27", "Se 3.67 0.01 1.27", "Se 1.84 3.18 1.27", "Se -1.83 -3.18 1.27", "Se -3.67 0.01 1.27"], "next_states_found": [{"higher_by_eV": {"HSE06": 0.16}, "net_spin_μB": 0, "structure": "One Ag lies 0.35 Å outwards from a site of Se, with 3 Pt at 2.68 and 2.73 (×2) Å. Its moments are opposed (a broken-symmetry state), so this isn't a true gap between multiplets."}, {"higher_by_eV": {"HSE06": 0.25}, "net_spin_μB": 0, "structure": "One Ag lies 0.37 Å outwards and 0.07 Å sideways from a site of Se, with 3 Pt at 2.69 (×2) and 2.72 Å. Of the host's atoms, these have drawn apart: Pt–Se from 2.50 to 3.11 Å."}]}], "run_times": ["r²SCAN+rVV10 single point in our DFT code (36 atoms): 16 s on 4 vCPUs (AMD EPYC).", "r²SCAN+rVV10 rough relaxations of the search, up to eight in turn, in our DFT code, 15 runs (36 atoms): 33 to 1,385 s each on 4 vCPUs (AMD EPYC 9755).", "relaxations with a learned potential, and not DFT (36 atoms): 2 s on one shared H100.", "r²SCAN+rVV10 single point in our DFT code, 6 runs (75 atoms): 33 to 184 s each on 16 vCPUs (AMD EPYC, AMD EPYC 9755).", "r²SCAN+rVV10 relaxation in our DFT code, 8 runs (75 atoms): 94 to 313 s each on 16 vCPUs (AMD EPYC 9755, Intel Xeon 6975P-C).", "HSE06 single point in our DFT code (75 atoms): 15 s on one H200.", "HSE06 relaxation in our DFT code, 9 runs (75 atoms): 11 to 27 s each on one H100.", "HSE06 search for a lower electronic state in our DFT code, 4 runs (75 atoms): 27 to 44 s each on one H100.", "r²SCAN+rVV10 search for a lower electronic state in our DFT code, 5 runs (75 atoms): 287 to 1,414 s each on 16 vCPUs (AMD EPYC 9755).", "screened hybrid single point in our DFT code (75 atoms): 23 s on one H200.", "screened hybrid single point with a search for a lower electronic state in our DFT code, 4 runs (75 atoms): 38 to 89 s each on one H100.", "rev-vdW-DF2 single point in our DFT code (75 atoms): 21 s on 16 vCPUs (AMD EPYC).", "rev-vdW-DF2 relaxation with a search for a lower electronic state in our DFT code, 4 runs (75 atoms): 64 to 203 s each on 16 vCPUs (AMD EPYC 9755, Intel Xeon 6975P-C).", "r²SCAN+rVV10 spin–orbit single point in our DFT code (75 atoms): 12 s on one H100.", "r²SCAN+rVV10 spin–orbit single point with a search for a lower electronic state in our DFT code, 4 runs (75 atoms): 22 to 48 s each on one H100."]}